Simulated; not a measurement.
{"formula": "Ba2CuN2", "space_group": "I4/mmm", "property": "relaxed structure and formation energy", "method": {"name": "r²SCAN", "program": "dft", "known_error": "On compounds other than oxides and halides in our tests, it missed measured formation enthalpies by 0.06 eV per atom and volumes by 1.6% on average. Its competing phases and elements may have used any of our builds. Put on one zero, their energies agreed within 0.13 meV per atom in nine of ten, but about one magnetic run in fifty ended in another state."}, "notes": ["A learned potential took the relaxation's first steps, and DFT finished it. No distortion of lower symmetry was looked for, except any that an order of spins or orbitals brings, so the crystal may be unstable against one.", "The hull is built from a list of measured and predicted phases of these elements, in the same method. Most of those were relaxed by a learned potential and then loosely by DFT, which in a few left the potential's cell as it was.", "In our tests the cohesive energies of 22 transition metals missed by 0.4 eV per atom on average, and a compound carries its elements' errors in proportion.", "The states at the Fermi level are averaged over about 0.1 eV.", "The formation energy is relative to bcc Ba, fcc Cu and N₂ molecules.", "Our list of phases has no other structure of this formula, so none was compared.", "The relaxed crystal is itself among the listed phases, one from the Materials Project.", "r²SCAN can give a metal moments that are too large, or that the real one lacks, and can choose the wrong order."], "caution": "Some of these results are doubtful; see the notes after them.", "values": {"formation_energy_eV_per_atom": -0.473, "energy_above_hull_meV_per_atom": 80, "cohesive_energy_eV_per_atom": 3.98, "band_gap_eV": 0.0, "states_at_fermi_level_per_eV_per_atom": 0.3, "unenhanced_sommerfeld_coefficient_mJ_per_K2_per_mol_of_atoms": 0.72, "density_g_per_cm3": 5.66, "volume_Å3_per_atom": 21.5, "magnetic_order": "ferromagnetic", "kind_of_order_is_decided_in_this_method": false, "net_moment_μB_per_formula_unit": 1.0, "dimensions_of_bonding": 3, "is_polar": false, "nearest_neighbours_Å": {"Cu–N": 1.79, "Ba–N": 2.75}, "neighbours": {"Ba": "5 N (1 at 2.75 and 4 at 2.89 Å) [BaN₅ square pyramid]", "Cu": "2 N at 1.79 Å (180° apart)", "N": "1 Cu at 1.79 Å and 5 Ba (1 at 2.75 and 4 at 2.89 Å)"}, "shortest_distances_of_other_pairs_Å": {"Ba–Cu": 3.47, "Ba–Ba": 3.88}, "lowest_mixture_of_other_formulas": [{"formula": "BaCuN", "space_group": "C2/c", "share_of_atoms": 0.6, "formation_energy_eV_per_atom": -0.489, "structure_is_from": "the Materials Project"}, {"formula": "Ba12N7", "space_group": "P2/m", "share_of_atoms": 0.224, "formation_energy_eV_per_atom": -0.624, "structure_is_from": "our own calculations"}, {"formula": "BaN2", "space_group": "C2/c", "share_of_atoms": 0.176, "formation_energy_eV_per_atom": -0.68, "structure_is_from": "the Materials Project"}], "energy_above_that_mixture_meV_per_atom": 80}, "structure": {"cell": {"a": 4.075, "c": 12.948}, "sites": [["Ba", "4e", 0, 0, 0.3501], ["Cu", "2a", 0, 0, 0], ["N", "4e", 0, 0, 0.1381]], "relaxed_in": "r²SCAN", "before_relaxation": {"source": "a calculated one from the Alexandria database", "space_group": "I4/mmm", "cell": {"a": 4.104, "c": 13.09}, "sites": [["Ba", "4e", 0, 0, 0.35], ["Cu", "2a", 0, 0, 0], ["N", "4e", 0, 0, 0.1384]]}}, "notes_on_the_results": {"notes": ["Through its 5 N, Ba shares edges with 8 Ba, and corners with 4 Ba (Ba–N–Ba 174°). That count leaves out Cu.", "The magnetic order is undecided, since the lowest states are too close to rank with confidence."]}, "run_times": {"relaxation_and_ground_state": ["The learned potential PET-MAD, first guess at the structure, which DFT may not use (5 atoms): 15 s on 4 vCPUs (AMD EPYC).", "r²SCAN single point, 8 runs: from 5 s (5 atoms, 100 k-points, spin-polarised) to 27 s (5 atoms, 1,152 k-points, spin-polarised) on 4 vCPUs, summing to 84 s.", "r²SCAN single point, 3 runs (spin-polarised): from 8 s (10 atoms, 144 k-points, light settings) to 16 s (20 atoms, 144 k-points, light settings) on 16 vCPUs (AMD EPYC), summing to 37 s.", "r²SCAN relaxation, 4 runs (spin-polarised): from 9 s (5 atoms, 400 k-points, 5 steps) to 49 s (20 atoms, 288 k-points, 2 steps) on 16 vCPUs, summing to 96 s.", "r²SCAN single point with band energies (5 atoms, 1,152 k-points, bands at 184 k-points, spin-polarised): 10 s on 16 vCPUs (AMD EPYC).", "r²SCAN single point with band energies (5 atoms, 1,152 k-points, bands at 7 k-points, spin-polarised): 20 s on 4 vCPUs (AMD EPYC).", "Together these used 46 vCPU-minutes."]}}